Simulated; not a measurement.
{"formula": "Y2ScN3", "space_group": "P-3m1", "property": "spin–orbit splittings at the band edges", "method": {"name": "r²SCAN with spin–orbit coupling", "program": "dft", "known_error": "In our tests on 11 semiconductors with no atom heavier than tellurium, r²SCAN's split-off energies were typically 5% under the measured ones (in Carrier and Wei, arXiv:cond-mat/0403409), while its gaps are usually too narrow, and its spin splittings have had only one test against measurement (Sakano et al., arXiv:1205.3005)."}, "notes": ["The bands, and so the gap, were made self-consistent with spin–orbit coupling, with no atom moved.", "The crystal has an inversion, which with time reversal keeps every level twofold, so no band's spins are split."], "caution": "The crystal's structure or ground state is in some doubt; see the notes after the results.", "values": {"r²SCAN_gap_without_the_coupling_eV": 0.46, "r²SCAN_gap_with_the_coupling_eV": 0.45, "valence_top_at": "Γ", "conduction_bottom_at": "M", "valence_spin_splitting_meV": 0, "valence_spin_splitting_coefficient_α_eV_Å": 0, "conduction_spin_splitting_meV": 0, "conduction_spin_splitting_coefficient_α_eV_Å": 0}, "structure": {"cell": {"a": 3.373, "c": 8.256}, "sites": [["Y", "2d", "1/3", "2/3", 0.3266], ["Sc", "1a", 0, 0, 0], ["N", "1b", 0, 0, 0.5], ["N", "2d", "1/3", "2/3", 0.8458]], "relaxed_in": "r²SCAN", "starting_structure": "a calculated one from the Open Quantum Materials Database"}, "ground_state": {"method": "r²SCAN", "program": "dft", "energy_above_hull_meV_per_atom": 51, "magnetic_order": "none"}, "notes_on_the_results": {"notes": ["Without the coupling, the valence edge at Γ has three levels within 39 meV. With it, the second pair of levels there lies 31 meV lower than the first, and the third 70 meV lower. The closest fit to one threefold level has a split-off energy of 47 meV. That doesn't count as a value, since unrelated levels can fit so small an energy by chance.", "Without the coupling, the conduction edge isn't a threefold level that lies clear of the other bands, so it gets no split-off energy.", "The remaining notes are on the crystal's structure and ground state.", "In r²SCAN, a gap as narrow as this crystal's is often half the real one, or less."]}, "run_times": {"this_property": ["r²SCAN+SOC single point with band energies (6 atoms, 243 k-points, with a search for the band edges over many further k-points): 5 s on 16 vCPUs (AMD EPYC)."]}}